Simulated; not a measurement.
{"formula": "Ag3PtCl2F6", "space_group": "C2/m", "property": "a calculation that gave no result", "of": {"calculation": "magnetocrystalline anisotropy", "settings": {"functional": "r2SCAN", "self-consistent": false}}, "method": {"name": "magnetocrystalline anisotropy, for the crystal as relaxed in r²SCAN", "program": "dft"}, "notes": ["The remaining notes are on the crystal's structure and ground state.", "Without a U, r²SCAN can turn an insulating oxide or halide with moments into a metal.", "r²SCAN can give a metal moments that are too large, or that the real one lacks, and can choose the wrong order."], "caution": "The crystal's structure or ground state is in some doubt; see the notes after the results.", "structure": {"cell": {"a": 12.825, "b": 6.668, "c": 4.648, "beta": 88.08}, "sites": [["Ag", "2a", 0, 0, 0], ["Ag", "4f", 0.25, 0.25, 0.5], ["Pt", "2d", 0, 0.5, 0.5], ["Cl", "4i", 0.1822, 0, 0.1617], ["F", "4i", 0.3714, 0, 0.7304], ["F", "8j", 0.0667, 0.2885, 0.7168]], "relaxed_in": "r²SCAN", "starting_structure": "a calculated one from the Alexandria database"}, "ground_state": {"method": "r²SCAN", "program": "dft", "energy_above_hull_meV_per_atom": 0, "magnetic_order": "ferromagnetic", "kind_of_order_is_decided_in_this_method": false}, "notes_on_the_results": {"notes": ["The anisotropy is not settled, since in r²SCAN the moments shrink to 0.06 μB or less, from 0.10 in the ground state.", "The remaining notes are on the crystal's structure and ground state.", "The magnetic order is undecided, since the lowest states are too close to rank with confidence.", "The ground state's Fermi level lies about 0.6 eV below a gap of about 1.8 eV, with 1 hole between them for every 12 atoms.", "The moments vanish in a run with spin–orbit coupling, so the magnetic order that is given may exist only without it."]}, "run_times": {"this_calculation": ["r²SCAN single point with force-theorem magnetic anisotropy (12 atoms, 243 k-points, spin-polarised): 1.9 min on 16 vCPUs (Intel Xeon)."]}}